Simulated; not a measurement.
{"formula": "CdGa2S4", "space_group": "I-4", "property": "dielectric response", "method": {"name": "r²SCAN perturbation theory, at 0 K", "program": "dft", "known_error": "In our tests against measurements, in r²SCAN, electronic permittivities of main-group and closed-shell compounds were typically 4% too high (65 crystals), and static ones under 20 were 4% off (85, mostly measured at room temperature)."}, "notes": ["The indices and the reflectance, at normal incidence, hold well below the gap and above the vibrations, and the polarisability is by Clausius and Mossotti's relation. A single permittivity is a mean over directions, and the single index and the reflectance follow from the mean electronic permittivity. The principal indices are listed lowest first, and the birefringence is their spread.", "Tensors have x along a and y in the plane of a and b, and a Born tensor is that of the atom at its site's listed position, with a row for each direction of the field. An element's sites are numbered in the structure's order.", "The listed frequencies are harmonic, at Γ and transverse, with each degenerate set given once. Stability away from Γ wasn't calculated.", "The static permittivity is for a cell that keeps its shape, so it leaves out any part from a piezoelectric strain.", "The remaining notes are on the crystal's structure and ground state.", "The gap in r²SCAN is typically 20 to 30% too narrow, by our tests."], "caution": "The crystal's structure or ground state is in some doubt; see the notes after the results.", "structure": {"cell": {"a": 5.6, "c": 10.198}, "sites": [["Cd", "2a", 0, 0, 0], ["Ga", "2b", 0, 0, 0.5], ["Ga", "2c", 0, 0.5, 0.25], ["S", "8g", 0.2332, 0.2271, 0.6354]], "relaxed_in": "r²SCAN", "starting_structure": "a measured one from the Crystallography Open Database"}, "values": {"static_permittivity": 8.73, "electronic_permittivity": 5.36, "ionic_permittivity": 3.37, "refractive_index": 2.32, "principal_refractive_indices": [2.312, 2.317, 2.317], "birefringence": 0.006, "reflectance_below_the_gap": 0.157, "electronic_polarisability_Å3_per_formula_unit": 22.6, "static_permittivity_tensor": [[8.68, 0, 0], [0, 8.68, 0], [0, 0, 8.83]], "electronic_permittivity_tensor": [[5.37, 0, 0], [0, 5.37, 0], [0, 0, 5.34]], "born_charges_e": [{"site": "Cd", "mean": 2.22, "tensor": [[2.37, -0.25, 0], [0.25, 2.37, 0], [0, 0, 1.92]]}, {"site": "Ga1", "mean": 2.7, "tensor": [[2.73, 0.56, 0], [-0.56, 2.73, 0], [0, 0, 2.62]]}, {"site": "Ga2", "mean": 2.63, "tensor": [[2.46, -0.19, 0], [0.19, 2.46, 0], [0, 0, 2.99]]}, {"site": "S", "mean": -1.89, "tensor": [[-2.05, -0.38, -0.59], [-0.32, -1.73, 0.27], [-0.56, 0.34, -1.88]]}], "infrared_active_frequencies_cm-1": [83, 84, 135, 162, 235, 248, 318, 320, 358, 363], "permittivity_that_each_adds": [0.03, 0.56, 0.08, 0.38, 0.32, 0.34, 1.11, 0.28, 0.12, 0.14], "other_optical_frequencies_cm-1": [215, 305, 356], "highest_polar_longitudinal_frequency_cm-1": 390}, "measured": ["The measured highest Raman-active phonon that isn't an LO mode is 363 cm⁻¹, at room temperature, by Raman scattering, on a single crystal (Gallego-Parra et al., Journal of Applied Physics, 2019).", "A measured frequency includes anharmonicity, which a harmonic one leaves out, and a mode that the measurement doesn't see can lie higher.", "Measured: electronic permittivity 6.2 (along c, 300 K).", "Measured: refractive index 2.3 (in the basal plane).", "Measured: refractive index 2.3 (single crystal, at 500 nm, in the basal plane).", "Measured: static permittivity 9.6 (along c, 300 K).", "Measured: static permittivity 12.3 (in the basal plane, 300 K)."], "ground_state": {"method": "r²SCAN", "program": "dft", "energy_above_hull_meV_per_atom": 0, "magnetic_order": "none"}, "notes_on_the_results": {"notes": ["Of the 3.37 that the ions add to the mean permittivity, 1.11 comes from the vibration at 318 cm⁻¹ (kinetic energy 61% S and 39% Ga), 0.56 from that at 84 cm⁻¹ (49% Cd, 30% S and 21% Ga) and 0.38 from that at 162 cm⁻¹ (60% Ga and 40% S). The polar vibrations' mean frequency, weighted by what each adds and taken over inverse squares, is 162 cm⁻¹.", "The lowest optical vibration's kinetic energy is 58% Cd, 32% Ga and 11% S, and the highest one's 82% S and 18% Ga.", "The remaining notes are on the crystal's structure and ground state.", "Learned potentials relaxed some other structures of this formula and put them higher, and DFT didn't calculate them, so one may still be lower."]}, "run_times": {"this_property": ["r²SCAN DFPT Γ-point phonons, permittivity and Born charges with their ground state (7 atoms, 5×5×5 k-mesh, further k-points of its own for the field's response): 21 s on 16 vCPUs (AMD EPYC)."]}}